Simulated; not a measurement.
{"formula": "NiIr3Ge4", "space_group": "Pm", "property": "orbital make-up of the electronic states", "method": {"name": "r²SCAN, with Löwdin's projections of the states", "program": "our DFT code", "known_error": "In our tests on 61 crystals, our DFT code and VASP agreed within 0.05 eV on a centre and 1 point on a share nine times in ten, but another choice of orbitals often changes a share by 10 to 60% of itself, and typically moves a centre by 0.1 eV, or by 0.3 for an early metal's d and 0.7 for a metal's p."}, "notes": ["Our DFT code projects the states on free atoms' orbitals, made orthogonal by Löwdin's method, and our own script averages over energy, so counts and shares are approximate.", "A shell's centre is the mean energy of the middle 80% of its filled states, over all its element's atoms, and its marks are the means around their 10% and 90% points. Its count includes its share of the bonds, so a formally empty shell has one too.", "Energies are from the Fermi level, and states are counted down to −12 eV, or −17 for Ge 4s and Ge 4p. A shell may have gaps between its marks, so its centre is a mean and needn't be a level. Weight in a distant band can pull a mark far out, and the centre too.", "Densities of states are of both spins, and are converged to about 5%, except beside narrow peaks and in dips. Those at the Fermi level are averaged over about 0.1 eV, so beside a steep edge they take in its tail.", "The rest of the states lies in shells that aren't named, such as most elements' outer s, or in no orbital, as between the atoms. Most metals' empty p shells aren't projected on, so their neighbours' counts and shares take in part of that weight.", "These states are calculated without spin–orbit coupling, which would split Ir 5d."], "values": {"filled_shells": {"Ni 3d": {"electrons_per_atom": 8.9, "centre_eV": -1.95, "lower_mark_eV": -3.6, "upper_mark_eV": -0.9}, "Ir 5d": {"electrons_per_atom": 8.1, "centre_eV": -3.04, "lower_mark_eV": -6.0, "upper_mark_eV": -0.9}, "Ge 4s": {"electrons_per_atom": 1.4, "centre_eV": -9.2, "lower_mark_eV": -11.5, "upper_mark_eV": -3.8}, "Ge 4p": {"electrons_per_atom": 2.7, "centre_eV": -4.1, "lower_mark_eV": -7.9, "upper_mark_eV": -1.1}}, "states_at_the_fermi_level_per_eV_per_atom": 0.31, "mean_states_per_eV_per_atom_in_ranges_from_the_fermi_level": {"−1.5 to 0 eV": 0.85, "−0.3 to 0 eV": 0.47, "0 to 0.3 eV": 0.25, "0 to 1.5 eV": 0.27}, "shares_at_the_fermi_level_percent": {"Ir 5d": 45, "Ge 4p": 33, "Ni 3d": 11, "Ge 4s": 5, "the rest": 6}, "states_at_the_fermi_level_per_eV_per_atom_of_its_element": {"Ni 3d": 0.28, "Ir 5d": 0.37, "Ge 4s": 0.032, "Ge 4p": 0.2}}, "structure": {"cell": {"a": 5.487, "b": 3.543, "c": 6.219, "beta": 90.16}, "sites": [["Ni", "1a", 0, 0, 0], ["Ir", "1a", 0.5, 0, 0.0883], ["Ir", "1b", 0.4977, 0.5, 0.4932], ["Ir", "1b", 0.9956, 0.5, 0.5896], ["Ge", "1a", 0.1906, 0, 0.3701], ["Ge", "1a", 0.69, 0, 0.7197], ["Ge", "1b", 0.3074, 0.5, 0.8713], ["Ge", "1b", 0.8101, 0.5, 0.2075]], "relaxed_in": "r²SCAN", "starting_structure": "a calculated one from the Open Quantum Materials Database"}, "ground_state": {"method": "r²SCAN", "program": "our DFT code", "energy_above_hull_meV_per_atom": 0, "magnetic_order": "none"}, "notes_on_the_results": {"notes": ["Within 1.5 eV of the Fermi level the density of states, per eV and atom and averaged over about 0.1 eV, is highest (1.33) at −1.45 eV. Within 1.5 eV of the Fermi level it is lowest (0.17) at +0.50 eV."]}, "run_times": {"this_property": ["Our DFT code, r²SCAN single point with density of states (8 atoms, 420 k-points, 2,508-point k-mesh for the density of states): 68 s on 16 vCPUs (AMD EPYC)."]}}